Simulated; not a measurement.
{"formula": "ScInTeSe", "space_group": "R3m", "property": "electric field gradients and quadrupole couplings", "method": {"name": "r²SCAN+rVV10", "program": "dft", "known_error": "In our tests on 74 crystals, 83 quadrupole couplings of various elements lay typically 10% from the measured ones, and within 25% four times in five, though small ones can be far off."}, "notes": ["The gradients are for atoms at rest. Vzz is the tensor's principal value of largest size. A coupling is the size of eQVzz/h, for the isotope's tabulated quadrupole moment Q (Stone, IAEA, INDC(NDS)-0833, 2021).", "Spin–orbit coupling is left out, which can move the gradients at and beside In and Te. In our tests it moved some heavy elements' by next to nothing, and Bi's in Bi₂Se₃ by over half."], "caution": "The crystal's structure or ground state is in some doubt; see the notes after the results.", "structure": {"cell": {"a": 4.019, "c": 23.873}, "sites": [["Sc", "3a", 0, 0, 0], ["In", "3a", 0, 0, 0.1735], ["Te", "3a", 0, 0, 0.4093], ["Se", "3a", 0, 0, 0.6083]], "relaxed_in": "r²SCAN+rVV10", "starting_structure": "a calculated one from the Alexandria database"}, "values": {"sites": {"Sc": {"Vzz_1e21_V_per_m2": 0.007, "asymmetry": 0.0, "isotope": "45Sc", "quadrupole_coupling_size_MHz": 0.038, "highest_NQR_line_MHz": 0.008}, "In": {"Vzz_1e21_V_per_m2": -3.34, "asymmetry": 0.0, "Vzz_axis": "along c", "isotope": "115In", "quadrupole_coupling_size_MHz": 62.3, "highest_NQR_line_MHz": 10.4}, "Te": {"Vzz_1e21_V_per_m2": 7.94, "asymmetry": 0.0}, "Se": {"Vzz_1e21_V_per_m2": 3.02, "asymmetry": 0.0}}}, "ground_state": {"method": "r²SCAN+rVV10", "program": "dft", "energy_above_hull_meV_per_atom": 78, "magnetic_order": "none"}, "notes_on_the_results": {"notes": ["By Löwdin's projections, In's p orbital along the axis of Vzz holds 0.41 electrons, and the two across it 0.34 each on average. These counts move charge from anions to cations, so they compare only between sites with like neighbours, and to about 0.03 electron. In our tests an imbalance of under 0.2 electron followed the gradient poorly.", "The remaining notes are on the crystal's structure and ground state.", "In r²SCAN+rVV10, a gap as narrow as this crystal's is often half the real one, or less.", "Spin–orbit coupling takes the ground state's density of states at the Fermi level from 0.00 to 0.03 per eV per atom."]}, "run_times": {"this_property": ["r²SCAN+rVV10 single point with electric field gradients, 2 runs (4 atoms): 12 s (4,000 k-points) and 41 s (10,800 k-points) on 16 vCPUs.", "r²SCAN+rVV10 single point (4 atoms, 2,646 k-points): 14 s on 16 vCPUs (AMD EPYC).", "Together these used 18 vCPU-minutes."]}}